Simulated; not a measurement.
{"formula": "YVO4", "space_group": "I4_1/amd", "property": "the gap and the moments in a hybrid functional", "method": {"name": "a hybrid functional, starting from the crystal as relaxed in r²SCAN", "program": "dft", "settings": {"hybrid": "PBE0"}, "run_in": "PBE0", "as_run": ["The DFT code calculated the crystal as relaxed in r²SCAN, with no atom moved, in PBE0, which has 25% exact exchange at every range, with the rest of exchange and correlation from PBE."], "in_general": "Bands and any moments are made self-consistent in the hybrid from the ground state's magnetic order, with atoms held and without spin–orbit coupling. The less a crystal screens, the more exact exchange it needs. In our tests against 125 nonmagnetic solids' measured gaps, HSE06 was mostly nearer where PBE0 gave under 5 eV, which averaged 0.5 too wide. PBE0 was nearer above. Beyond 6.5 eV both fell short. The DFT code gives the levels and the moments, and our own scripts find the band edges among them."}, "notes": ["The DFT code calculated the crystal as relaxed in r²SCAN, with no atom moved, in PBE0, which has 25% exact exchange at every range, with the rest of exchange and correlation from PBE."], "values": {"band_gap_by_PBE0_in_eV": 5.26}, "structure": {"origin_choice": 2, "cell": {"a": 7.129, "c": 6.284}, "sites": [["Y", "4a", 0, 0.75, 0.125], ["V", "4b", 0, 0.25, 0.375], ["O", "16h", 0, 0.066, 0.2014]], "relaxed_in": "r²SCAN", "starting_structure": "a measured one from the Crystallography Open Database"}, "notes_on_the_results": {"notes": ["Band gap (PBE0): 5.26 eV, direct, at Γ. r²SCAN's own gap is 3.34 eV, and direct."]}, "run_times": {"this_calculation": ["PBE0 single point with band energies (12 atoms, 32 k-points, bands at 1 k-point): 25 s on 16 vCPUs (Intel Xeon)."]}}